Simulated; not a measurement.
{"formula": "C14H7NaO8", "space_group": "P-1", "property": "band gap under pressure", "method": {"name": "r²SCAN+rVV10, from cells of slightly less and more volume with the shape and atoms relaxed, at 0 K", "program": "dft", "known_error": "In our tests of r²SCAN on nine mostly stiff crystals without moments, the gap's dE/d ln V was on average 1.0 eV from the measured one and its dE/dP 7 meV per GPa, though a soft crystal's error per GPa can be many times that."}, "notes": ["Its molecules, chains or layers are only weakly bound to one another, so the modulus, and any slope per GPa, is rough.", "The remaining notes are on the crystal's structure and ground state.", "The gap in r²SCAN+rVV10 is typically 20 to 30% too narrow, by our tests."], "caution": "Some of these results are doubtful; see the notes after them.", "structure": {"cell": {"a": 7.838, "b": 9.199, "c": 9.199, "alpha": 97.91, "beta": 106.5, "gamma": 111.55}, "sites": [["Na", "2i", 0.2436, 0.0207, 0.0942], ["H", "2i", 0.1028, 0.0754, 0.8061], ["H", "2i", 0.1282, 0.2246, 0.9328], ["H", "2i", 0.1396, 0.6761, 0.1676], ["H", "2i", 0.1647, 0.8883, 0.3841], ["H", "2i", 0.335, 0.2499, 0.6755], ["H", "2i", 0.3668, 0.4597, 0.8961], ["H", "2i", 0.5178, 0.8738, 0.1037], ["C", "2i", 0.2035, 0.4179, 0.1954], ["C", "2i", 0.174, 0.666, 0.2875], ["C", "2i", 0.2067, 0.5346, 0.3207], ["C", "2i", 0.1874, 0.7838, 0.4085], ["C", "2i", 0.2456, 0.5149, 0.4747], ["C", "2i", 0.2714, 0.2604, 0.3801], ["C", "2i", 0.2746, 0.3779, 0.5055], ["C", "2i", 0.2394, 0.7748, 0.5624], ["C", "2i", 0.2627, 0.6365, 0.6001], ["C", "2i", 0.3164, 0.3574, 0.6555], ["C", "2i", 0.3071, 0.6118, 0.7533], ["C", "2i", 0.3334, 0.4752, 0.7784], ["C", "2i", 0.2815, 0.9244, 0.6819], ["C", "2i", 0.3291, 0.7296, 0.8954], ["O", "2i", 0.0603, 0.1073, 0.8912], ["O", "2i", 0.1507, -0.0281, 0.6678], ["O", "2i", 0.1993, 0.7702, 0.9044], ["O", "2i", 0.1854, 0.4284, 0.0626], ["O", "2i", 0.2311, 0.2857, 0.2314], ["O", "2i", 0.3095, 0.1463, 0.3926], ["O", "2i", 0.457, -0.004, 0.7845], ["O", "2i", 0.5012, 0.7809, 1.0075]], "relaxed_in": "r²SCAN+rVV10", "starting_structure": "a measured one from the Crystallography Open Database"}, "values": {"gap_slope_with_pressure_meV_per_GPa": -13.8, "gap_slope_with_log_volume_eV": 0.24, "least_direct_gap_slope_with_log_volume_eV": -0.22, "hydrostatic_bulk_modulus_GPa": 17.6}, "ground_state": {"method": "r²SCAN+rVV10", "program": "dft", "energy_above_hull_meV_per_atom": 170, "band_gap_eV": 2.08, "magnetic_order": "none"}, "notes_on_the_results": {"notes": ["With 2% less and more volume (steps of 0.02 in ln V), and the shape and atoms relaxed, the pressure changes by +0.39 and −0.31 GPa, which is a bulk modulus of 17.6 GPa. Each 1% of volume changes a by 0.19%, b by 0.39% and c by 0.33%, and the angles too.", "The r²SCAN+rVV10 gap changes by −5 meV when squeezed and by +4 meV when stretched, so dE/d ln V is 0.24 eV and dE/dP is −13.8 meV per GPa.", "The least direct gap changes by +4 meV when squeezed and by −4 meV when stretched, so its dE/d ln V is −0.22 eV and its dE/dP is 12.5 meV per GPa.", "A slope of under 1 eV in the volume is within the method's error, so even its sign is unsure.", "The remaining notes are on the crystal's structure and ground state.", "The crystal's relaxation moved far from the starting structure.", "Its volume ends 7% smaller than in the measured structure from which it began. The calculation leaves out thermal and zero-point expansion."]}, "run_times": {"this_property": ["r²SCAN+rVV10 relaxation in a fixed cell, 11 runs (60 atoms, 80 k-points): from 36 s (1 step) to 2.5 min (10 steps) on 16 vCPUs (AMD EPYC), summing to 20 min.", "r²SCAN+rVV10 single point with band energies, 3 runs (60 atoms, 3×3×3 k-mesh, bands at 66 k-points): 23 to 27 s each on 16 vCPUs (AMD EPYC), summing to 77 s.", "Together these used 5.8 vCPU-hours."]}}